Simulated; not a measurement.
{"material": "amorphous SiO₂/largely crystalline HfO₂ with an oxide layer of 50% La and 50% Pm", "family": "dipole layers between amorphous silica and largely crystalline hafnia", "design": {"dopant": "La", "codopant": "Pm", "share": 50}, "added_cations_1e14_per_cm2": {"La": 3.63, "Pm": 3.63}, "method": "Learned potentials made this structure. NEP89 quenched the two films, and PET-MAD relaxed them, and then, with every mass set to 25 u, melted the middle of the stack at 5000 K, held it at 3200 K for 4.5 ps, cooled it to 1400 K in 9 ps and then to 100 K, and relaxed it. r²SCAN in our DFT code at 500 eV (PAW, Γ point, dipole correction) then relaxed it for up to 12 steps, towards 0.12 eV/Å. Atoms tagged 0 stayed where the potentials put them, and those tagged 2 moved as one body. The undoped stacks' and crystalline oxides' values were calculated beforehand in our DFT code, with the same PAW files. A threshold shift is the vacuum step of a blank, which is the same stack with a layer of HfO₂, less this stack's. The learned potential is poor for open 4f shells, so it melted La in place of Pm, and only the DFT relaxation tells the two apart. There Pm is trivalent, with its 4f electrons held in the core, so their levels are left out of the gap.", "check_against_measurements": "This method missed its check: for six elements, differences between mean shifts were 0.32 V off, where 0.25 was allowed and predicting no change gives 0.44. That supports a large change's direction, and not its size. The other quantities are unchecked. No measured shift was compared for Pm.", "limits": "There is no silicon channel, gate metal or fixed charge, and the layer was put at the interface by hand. The potentials have no explicit long-range electrostatics. PET-MAD's energies favour large dipoles more than r²SCAN's do, so it probably exaggerates differences between layers. The slab's free faces can set its gap. The melt's height is fixed by an assumed volume for each oxide, which the added thickness mostly repeats.", "note": "This is one small glass. Its step scatters from glass to glass by 0.6 to 1.2 V, depending on the layer, so only the mean of many is a prediction. A state's shares are as our DFT code divides it among the atoms, and another division would give other shares.", "caution": "Some of these results are doubtful; see the notes after them.", "zero_of_the_shifts": "The blank only adds HfO₂ to HfO₂, which should shift nothing, yet its vacuum step lies 0.26 ± 0.05 V from that of the stack with no layer, for an unknown cause. So the zero of these shifts is unsure by about that much, and those from the blank were mostly more negative than the measured ones.", "threshold_shift_of_all_cells_V": {"mean": -0.675, "standard_error": 0.064, "cells": 128, "mean_from_the_stack_with_no_layer": -0.411}, "r2SCAN": {"vacuum_step_hafnia_less_silica_eV": -0.487, "slab_gap_eV": 4.013, "highest_filled_state_shares": {"O": 0.94, "Si": 0.0, "Hf": 0.04, "Pm": 0.01, "La": 0.0}, "lowest_empty_state_shares": {"O": 0.64, "Si": 0.14, "Hf": 0.06, "Pm": 0.1, "La": 0.06}, "threshold_shift_V": -1.173, "largest_force_left_eV_per_angstrom": 0.061, "dopants": {"La": {"effective_coordination_number": 6.08, "oxygen_bond_angstrom": 2.492, "share_of_its_oxygens_on_Si": 0.33, "share_of_its_oxygens_on_Hf": 0.76}, "Pm": {"effective_coordination_number": 5.42, "oxygen_bond_angstrom": 2.346, "share_of_its_oxygens_on_Si": 0.25, "share_of_its_oxygens_on_Hf": 0.7}}, "Si_O_Si_bridges": 43, "oxygens_on_one_Si": 10, "O_O_bonds": 0}, "structure_from_the_learned_potentials": {"cell_angstrom": [10.5, 10.5, 30.0], "elements": "O O O O O O Si O O O O Si O Si O O O O O O Si Si O O O Si O O Si Si O O Si O O O Si Si O O O Si O Si O Si O O O O O Si Si Si O O Si Si O Si O Si O Si O O O Si O O O Si O Hf Hf O O Hf O Hf Hf O O Hf O O Hf O O O O O Hf Hf Hf O O O O O O Hf O Hf O O O Hf O Hf O Hf Hf Hf O O Hf O O O O O O Hf O O O O O O O O Hf O O O Hf Hf O O Hf Hf O O Pm La O O Pm O O O O Pm La O O La O O La O Pm O", "tags": "01110010100100101010101110010100001011001011010001100111001001001101110112221122112222222111111122212222122211122111112121111222112112212122211111111111111111111111", "positions_angstrom": [[5.513, 0.102, 5.797], [9.508, 0.519, 9.843], [10.006, 8.208, 14.474], [0.685, 8.167, 17.241], [1.048, 9.253, 6.561], [4.401, 6.578, 8.686], [4.404, 3.54, 9.959], [0.268, 1.223, 5.756], [7.804, 7.152, 15.32], [9.171, 1.807, 7.742], [7.974, 6.078, 5.628], [8.974, 6.985, 14.147], [6.774, 4.021, 6.606], [9.333, 6.546, 8.37], [7.813, 1.342, 11.735], [2.059, 8.61, 8.875], [6.572, 7.227, 10.532], [5.366, 3.629, 8.688], [9.172, 6.81, 9.999], [2.837, 3.448, 9.248], [5.259, 7.638, 9.636], [8.251, 4.642, 6.407], [4.153, 4.845, 10.914], [8.354, 6.934, 12.58], [5.821, 6.054, 16.915], [6.03, 10.327, 8.811], [4.247, 4.987, 6.643], [6.165, 0.098, 10.366], [10.263, 1.562, 8.895], [2.494, 8.213, 10.38], [8.074, 7.434, 7.815], [4.642, 2.486, 6.389], [9.298, 1.867, 6.122], [9.106, 3.44, 5.685], [10.244, 0.342, 12.234], [2.879, 0.58, 6.296], [6.141, 1.216, 11.528], [2.726, 5.391, 11.524], [4.71, 0.629, 8.271], [7.489, 8.835, 5.701], [2.912, 5.781, 13.045], [4.408, 0.924, 6.681], [2.084, 6.675, 10.751], [1.374, 0.277, 11.945], [7.22, 0.104, 7.758], [3.67, 5.67, 14.511], [5.75, 8.758, 8.574], [9.016, 5.047, 7.796], [2.831, 7.26, 6.74], [1.862, 1.504, 10.97], [1.748, 9.281, 11.361], [1.318, 0.357, 6.677], [1.547, 7.996, 7.467], [1.659, 2.987, 10.31], [2.578, 6.456, 15.419], [1.666, 4.128, 11.472], [7.268, 7.373, 6.382], [4.265, 6.544, 7.064], [7.097, 1.875, 14.794], [5.257, 3.793, 7.075], [1.049, 0.831, 8.214], [6.146, 0.578, 14.535], [5.643, 7.14, 6.421], [7.098, 10.354, 6.146], [5.18, 2.442, 10.967], [4.109, 8.279, 10.609], [0.276, 7.023, 7.75], [8.927, 0.165, 11.29], [5.634, 0.653, 12.94], [0.212, 2.942, 9.603], [8.124, 0.929, 5.484], [8.115, 7.519, 11.073], [9.689, 4.985, 18.168], [0.35, 1.931, 24.085], [0.351, 7.186, 24.083], [5.603, 3.084, 24.507], [5.858, 9.684, 20.667], [7.361, 3.645, 20.183], [9.104, 8.335, 24.508], [9.101, 9.771, 22.979], [1.263, 8.711, 19.172], [5.369, 8.937, 17.617], [2.096, 8.333, 24.509], [7.35, 7.187, 24.088], [7.35, 0.682, 22.499], [3.85, 0.681, 22.497], [2.101, 4.52, 22.987], [5.601, 8.335, 24.516], [9.101, 5.893, 24.457], [5.457, 4.305, 20.977], [7.932, 0.303, 18.127], [0.49, 2.946, 19.348], [5.758, 7.772, 15.772], [4.265, 2.523, 20.735], [7.552, 0.413, 20.063], [0.044, 7.155, 19.877], [7.354, 3.408, 22.692], [3.851, 5.933, 22.502], [0.354, 5.924, 22.504], [1.683, 9.88, 20.854], [0.352, 3.398, 22.694], [3.85, 7.184, 24.088], [5.598, 0.644, 24.453], [2.1, 9.769, 22.978], [5.355, 6.955, 20.056], [0.35, 8.648, 22.685], [2.103, 5.891, 24.458], [5.602, 4.524, 22.982], [8.935, 9.686, 20.849], [4.616, 8.68, 19.446], [9.772, 5.588, 14.392], [5.6, 9.772, 22.984], [9.104, 4.522, 22.986], [3.781, 10.355, 16.808], [4.018, 8.858, 15.439], [9.093, 4.626, 20.905], [2.29, 3.182, 18.391], [6.029, 1.87, 20.266], [2.099, 3.08, 24.515], [5.025, 6.531, 14.38], [3.851, 3.407, 22.697], [3.459, 1.966, 17.215], [2.557, 1.796, 20.053], [3.769, 5.688, 20.118], [4.108, 3.825, 19.095], [9.1, 0.641, 24.452], [3.852, 8.655, 22.699], [0.35, 0.674, 22.5], [2.177, 4.609, 20.943], [8.783, 1.997, 20.234], [7.35, 5.934, 22.504], [2.892, 7.479, 19.762], [0.331, 5.189, 19.976], [9.101, 3.083, 24.512], [5.599, 5.893, 24.456], [3.044, 9.705, 18.553], [7.351, 1.938, 24.081], [0.56, 1.075, 20.379], [7.35, 8.655, 22.697], [2.099, 0.639, 24.45], [3.85, 1.934, 24.083], [7.697, 5.636, 17.462], [0.218, 0.04, 18.754], [7.267, 5.484, 19.39], [8.78, 3.383, 14.031], [9.374, 2.498, 17.534], [1.186, 3.457, 16.735], [8.379, 9.14, 11.225], [7.978, 7.346, 20.435], [8.196, 7.556, 18.012], [2.079, 0.381, 13.355], [10.109, 2.153, 15.136], [7.963, 4.163, 15.983], [0.692, 5.852, 16.554], [9.0, 9.203, 16.748], [7.209, 3.304, 18.216], [1.98, 0.01, 15.985], [5.588, 3.225, 16.41], [6.726, 9.643, 15.029], [2.006, 5.258, 18.569], [2.039, 2.143, 15.031], [3.85, 4.118, 14.965], [1.868, 8.714, 14.598], [4.849, 1.03, 15.421]]}, "structure_after_r2SCAN": {"cell_angstrom": [10.5, 10.5, 30.0], "elements": "O O O O O O Si O O O O Si O Si O O O O O O Si Si O O O Si O O Si Si O O Si O O O Si Si O O O Si O Si O Si O O O O O Si Si Si O O Si Si O Si O Si O Si O O O Si O O O Si O Hf Hf O O Hf O Hf Hf O O Hf O O Hf O O O O O Hf Hf Hf O O O O O O Hf O Hf O O O Hf O Hf O Hf Hf Hf O O Hf O O O O O O Hf O O O O O O O O Hf O O O Hf Hf O O Hf Hf O O Pm La O O Pm O O O O Pm La O O La O O La O Pm O", "tags": "01110010100100101010101110010100001011001011010001100111001001001101110112221122112222222111111122212222122211122111112121111222112112212122211111111111111111111111", "positions_angstrom": [[5.513, 0.102, 5.797], [9.498, 0.519, 9.82], [9.905, 8.436, 14.368], [0.623, 8.495, 17.04], [1.048, 9.253, 6.561], [4.401, 6.578, 8.686], [4.398, 3.555, 9.956], [0.268, 1.223, 5.756], [7.724, 7.378, 15.29], [9.171, 1.807, 7.742], [7.974, 6.078, 5.628], [8.901, 7.182, 14.135], [6.774, 4.021, 6.606], [9.333, 6.546, 8.37], [7.807, 1.358, 11.692], [2.059, 8.61, 8.875], [6.56, 7.213, 10.512], [5.366, 3.629, 8.688], [9.151, 6.803, 9.995], [2.837, 3.448, 9.248], [5.243, 7.643, 9.641], [8.251, 4.642, 6.407], [4.15, 4.872, 10.886], [8.294, 6.994, 12.571], [5.662, 6.401, 16.854], [6.03, 10.327, 8.811], [4.247, 4.987, 6.643], [6.136, 0.111, 10.359], [10.263, 1.562, 8.895], [2.475, 8.204, 10.381], [8.074, 7.434, 7.815], [4.642, 2.486, 6.389], [9.298, 1.867, 6.122], [9.106, 3.44, 5.685], [10.229, 0.321, 12.204], [2.879, 0.58, 6.296], [6.14, 1.243, 11.506], [2.71, 5.424, 11.461], [4.71, 0.629, 8.271], [7.489, 8.835, 5.701], [2.891, 5.949, 12.927], [4.408, 0.924, 6.681], [2.044, 6.646, 10.615], [1.357, 0.264, 11.937], [7.22, 0.104, 7.758], [3.57, 6.002, 14.417], [5.75, 8.758, 8.574], [9.016, 5.047, 7.796], [2.831, 7.26, 6.74], [1.845, 1.487, 10.944], [1.734, 9.272, 11.355], [1.318, 0.357, 6.677], [1.547, 7.996, 7.467], [1.664, 2.977, 10.31], [2.421, 6.806, 15.232], [1.693, 4.119, 11.474], [7.268, 7.373, 6.382], [4.265, 6.544, 7.064], [7.013, 2.161, 14.595], [5.257, 3.793, 7.075], [1.049, 0.831, 8.214], [6.091, 0.836, 14.482], [5.643, 7.14, 6.421], [7.098, 10.354, 6.146], [5.195, 2.483, 10.954], [4.09, 8.267, 10.612], [0.276, 7.023, 7.75], [8.913, 0.176, 11.271], [5.59, 0.701, 12.902], [0.212, 2.948, 9.6], [8.124, 0.929, 5.484], [8.091, 7.544, 11.053], [9.552, 5.416, 17.97], [0.224, 2.353, 23.9], [0.225, 7.608, 23.898], [5.477, 3.506, 24.322], [5.76, 10.073, 20.523], [7.241, 4.057, 20.06], [8.978, 8.758, 24.323], [8.975, 10.193, 22.794], [1.117, 9.087, 19.016], [5.237, 9.316, 17.562], [1.969, 8.756, 24.324], [7.224, 7.61, 23.903], [7.224, 1.104, 22.314], [3.724, 1.104, 22.312], [1.975, 4.942, 22.802], [5.475, 8.757, 24.331], [8.975, 6.316, 24.272], [5.32, 4.71, 20.797], [7.808, 0.757, 17.923], [0.347, 3.332, 19.146], [5.612, 8.109, 15.728], [4.12, 2.918, 20.567], [7.415, 0.822, 19.866], [-0.154, 7.579, 19.707], [7.228, 3.83, 22.507], [3.724, 6.355, 22.316], [0.228, 6.347, 22.319], [1.535, 10.274, 20.679], [0.226, 3.821, 22.509], [3.724, 7.606, 23.903], [5.472, 1.066, 24.268], [1.973, 10.191, 22.793], [5.244, 7.37, 19.946], [0.224, 9.071, 22.5], [1.977, 6.314, 24.273], [5.476, 4.946, 22.797], [8.776, 10.075, 20.654], [4.454, 9.082, 19.362], [9.71, 5.796, 14.423], [5.474, 10.194, 22.799], [8.978, 4.944, 22.8], [3.675, 10.732, 16.73], [3.879, 9.182, 15.413], [9.002, 4.989, 20.733], [2.152, 3.582, 18.216], [5.881, 2.261, 20.09], [1.972, 3.503, 24.33], [4.913, 6.885, 14.305], [3.725, 3.829, 22.512], [3.348, 2.339, 17.084], [2.415, 2.197, 19.887], [3.662, 6.084, 19.957], [3.968, 4.219, 18.922], [8.973, 1.063, 24.267], [3.725, 9.078, 22.514], [0.224, 1.097, 22.315], [2.043, 5.03, 20.756], [8.658, 2.377, 20.064], [7.223, 6.356, 22.319], [2.748, 7.851, 19.62], [0.184, 5.627, 19.799], [8.975, 3.505, 24.327], [5.473, 6.315, 24.271], [2.909, 10.099, 18.461], [7.225, 2.36, 23.896], [0.412, 1.465, 20.188], [7.224, 9.078, 22.512], [1.973, 1.061, 24.265], [3.724, 2.356, 23.898], [7.573, 6.011, 17.354], [0.069, 0.402, 18.574], [7.184, 5.894, 19.294], [8.6, 3.708, 13.993], [9.231, 2.867, 17.376], [1.082, 3.849, 16.537], [8.345, 9.16, 11.163], [7.719, 7.804, 20.287], [7.959, 7.992, 17.926], [2.028, 0.437, 13.352], [10.004, 2.467, 14.983], [7.747, 4.481, 15.85], [0.621, 6.161, 16.433], [8.838, 9.557, 16.632], [7.096, 3.739, 18.102], [1.854, 0.412, 15.972], [5.456, 3.566, 16.316], [6.687, 9.926, 15.042], [1.844, 5.65, 18.378], [1.9, 2.443, 14.892], [3.755, 4.468, 14.924], [1.675, 9.033, 14.778], [4.802, 1.325, 15.348]]}, "notes_on_the_results": {"known_limit": "Where our DFT code holds a lanthanide's 4f shell in the core, it uses pslibrary's PAW files with an added f projector. That projector was set by agreement with VASP, so a repeat in VASP isn't wholly independent. "}, "run_times": ["melt and quench of 2 cells with the learned potential PET-MAD, 64 runs (164 atoms): 2,078 to 4,706 s each on 4 vCPUs (AMD EPYC, Intel Xeon).", "r²SCAN relaxation in our DFT code, 128 runs (164 atoms): 149 to 1,070 s each on 16 vCPUs (AMD EPYC, Intel Xeon).", "HSE06 single point in our DFT code, 4 runs (164 atoms): 526 to 915 s each on 16 vCPUs (AMD EPYC, Intel Xeon)."]}